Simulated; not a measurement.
{"formula": "Mn2CrSe6", "space_group": "C2/m", "property": "orbital make-up of the electronic states", "method": {"name": "r²SCAN+rVV10, with Löwdin's projections of the states", "program": "our DFT code", "known_error": "In our tests on 61 crystals, our DFT code and VASP agreed within 0.05 eV on a centre and 1 point on a share nine times in ten, but another choice of orbitals often changes a share by 10 to 60% of itself, and typically moves a centre by 0.1 eV, or by 0.3 for an early metal's d and 0.7 for a metal's p."}, "notes": ["Our DFT code projects the states on free atoms' orbitals, made orthogonal by Löwdin's method, and our own script averages over energy, so counts and shares are approximate.", "A shell's centre is the mean energy of the middle 80% of its filled states, over all its element's atoms, and its marks are the means around their 10% and 90% points. Its count includes its share of the bonds, so a formally empty shell has one too.", "Energies are from the Fermi level, and states are counted down to −12 eV, or −17 for Cr 3d and Se 4p. A shell may have gaps between its marks, so its centre is a mean and needn't be a level. Weight in a distant band can pull a mark far out, and the centre too.", "Densities of states are of both spins, and are converged to about 5%, except beside narrow peaks and in dips. Those at the Fermi level are averaged over about 0.1 eV, so beside a steep edge they take in its tail.", "The rest of the states lies in shells that aren't named, such as most elements' outer s, or in no orbital, as between the atoms. Most metals' empty p shells aren't projected on, so their neighbours' counts and shares take in part of that weight.", "These states are calculated without spin–orbit coupling, which would split Se 4p.", "The remaining notes are on the crystal's structure and ground state.", "Without a U, r²SCAN+rVV10 can turn an insulating sulfide or selenide with moments into a metal, as r²SCAN did GaV₄S₈ in our tests, though most such metals had no gap in HSE06 either.", "r²SCAN+rVV10 can give a metal moments that are too large, or that the real one lacks, and can choose the wrong order."], "values": {"filled_shells": {"Mn 3d": {"electrons_per_atom": 5.3, "centre_eV": -3.42, "lower_mark_eV": -4.8, "upper_mark_eV": -1.9}, "Cr 3d": {"electrons_per_atom": 4.8, "centre_eV": -2.07, "lower_mark_eV": -5.0, "upper_mark_eV": -0.7}, "Se 4p": {"electrons_per_atom": 4.5, "centre_eV": -2.92, "lower_mark_eV": -5.0, "upper_mark_eV": -0.9}}, "states_at_the_fermi_level_per_eV_per_atom": 0.27, "mean_states_per_eV_per_atom_in_ranges_from_the_fermi_level": {"−1.5 to 0 eV": 0.59, "−0.3 to 0 eV": 0.3, "0 to 0.3 eV": 0.24, "0 to 1.5 eV": 0.45}, "shares_at_the_fermi_level_percent": {"Se 4p": 81, "Cr 3d": 12, "Mn 3d": 4, "the rest": 3}, "states_at_the_fermi_level_per_eV_per_atom_of_its_element": {"Mn 3d": 0.054, "Cr 3d": 0.29, "Se 4p": 0.32}}, "structure": {"cell": {"a": 15.509, "b": 3.52, "c": 7.261, "beta": 104.95}, "sites": [["Mn", "4i", 0.3341, 0, 0.6675], ["Cr", "2a", 0, 0, 0], ["Se", "4i", 0.1669, 0, 0.0946], ["Se", "4i", 0.168, 0, 0.5726], ["Se", "4i", 0.4981, 0, 0.7542]], "relaxed_in": "r²SCAN+rVV10", "starting_structure": "a calculated one from the Alexandria database"}, "ground_state": {"method": "r²SCAN+rVV10", "program": "our DFT code", "energy_above_hull_meV_per_atom": 7, "magnetic_order": "ferromagnetic"}, "notes_on_the_results": {"notes": ["Within 1.5 eV of the Fermi level the density of states, per eV and atom and averaged over about 0.1 eV, is highest (0.91) at +1.35 eV. Within 1.5 eV of the Fermi level it is lowest (0.22) at +0.30 eV."]}, "run_times": {"this_property": ["Our DFT code, r²SCAN+rVV10 single point with density of states (9 atoms, 500 k-points, 3,610-point k-mesh for the density of states, spin-polarised): 2.9 min on 16 vCPUs (AMD EPYC)."]}}